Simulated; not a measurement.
{"subject": "A step of wet etching: the Ge–O bond of Ge(OH)₃–OH, attacked in water by HF, with 3 further water molecules", "context": "The molecule can be a dissolved product of etching. The etchant is met in dilute HF. Clusters and etchants are crossed systematically, so this needn't be a workable etch, and one step's rate isn't a film's etch rate.", "cluster_smiles": "[OH][Ge:1]([OH])([OH])[OH:2]", "etchant_smiles": "[FH:3]", "numbered_atoms": "1 is the centre, 2 leaves it, and 3 or an atom like it attacks. Protons on N, O, S and halogens are free to move, so the names are of the starting forms.", "total_charge": 0, "method": {"search": "A learned potential (OrbMol-v2), with a correction for the solvent that we fitted to DFT, searched at random for the complexes, intermediates and saddles, with protons passing directly or by way of the other molecules. It kept only paths on which the named etchant breaks the named bond, though a water may bind the centre too, and which leave the cluster's other bonds whole. So an attack by another of the molecules, on another bond or on a capping group may be faster. Most of that search ran on a quicker network that we taught to copy the potential, which then refined the lowest. All structures are closed shells, so no path by way of radicals, or of the solid's own electrons and holes, was searched.", "structures_and_vibrations": "B3LYP-D4 in PySCF, in a C-PCM continuum of water with SMD's radii (but at least 2 Å for metals), then converged the lowest candidates, followed each saddle downhill to both its ends by relaxations in short steps, and gave the vibrations, by differences of its forces. Its basis is def2-SVP on H to F, and def2-TZVP on heavier atoms without the main groups' f functions, with diffuse functions on N, chalcogens and halogens. Every structure, vibration and energy here is from DFT or beyond. ", "energies": "Final energies are single points by PySCF, in the def2-TZVPD basis with density fitting, in SMD's continuum of water at 25 °C, with SMD18's radii for Br and I and at least 2 Å for each metal. Elements past Kr have def2's scalar-relativistic core potentials, and there is no other relativity, no spin–orbit coupling and no counterpoise correction. The second continuum is C-PCM, with 1.2 times the van der Waals radii (1.32 Å for H, and at least 2.4 Å for metals) and no surface tensions. The values in a vacuum are on the same structures. There most ions with two or more negative charges don't bind their last electrons, which only the basis holds in. CCSD(T) is a composite estimate of its basis limit in a vacuum, with ωB97M-V's solvation energy added: Hartree–Fock in quadruple zeta, MP2's correlation extrapolated from triple and quadruple zeta (both by PySCF), and Psi4's DLPNO-CCSD(T) less its local MP2 in triple zeta, with its normal cut-offs, but for a tight one on pairs and looser ones on triples. The bases are jun-cc-pV(n+d)Z for H, B to F and Al to Cl, cc-pwCVnZ for the d block, and aug-cc-pwCVnZ less its highest diffuse shell for the heavier p block, with core potentials from Cu on. The d block's outer cores and the heavier p block's d shells are correlated, and other cores are frozen. On 14 small reactions of ours, the local approximation was 0.014 eV (0.6% of their mean size) from canonical CCSD(T) on average, and at most 0.04 eV (3%), and bound every complex a little too weakly.", "charges_and_bond_orders": "Charges, Wiberg's bond orders (both in intrinsic atomic orbitals) and frontier levels are ωB97M-V's in SMD. Atoms are numbered by their lines in that point's own structure, and angles are in degrees.", "free_energies": "A free energy adds to each method's energy the zero-point and thermal terms of a rigid rotor and harmonic oscillator, with Grimme's free-rotor entropy for soft modes, at 1 mol/L. Each state is the lowest arrangement that was found for it, with no symmetry number or entropy of conformers, so values are for one bond. Changes of conformer and of hydrogen bonds, the moves of protons away from an intermediate's centre or within the reactants' and products' complexes, and a metal's uptake of water are all taken to be fast.", "barriers_and_rates": "The barrier is the largest rise in free energy along the path, from the separate reactants, their complex, or any intermediate that is reached before that rise's top. B3LYP-D4, with estimated thermal terms, judges which minima off the path are so reached. But where such a minimum seemed deep enough to raise the barrier, and its way in lay within about 30 kJ/mol of that top, ωB97M-V at 25 °C settles it for all methods. Every method's barrier is along the path that is lowest by ωB97M-V, which needn't be its own lowest. Rates are Eyring's, with no tunnelling or recrossing. The continuum is that of pure water at 25 °C at every temperature, which is a rough stand-in for a hot or concentrated bath, and its own entropy is counted in the energy. Bringing molecules together costs a gas's entropy here, so a barrier from the separate reactants probably grows too fast with temperature, by roughly 15 kJ/mol in 100 K, and these rates give no reliable activation energy."}, "known_errors": "These calculations missed their check against measurements, in every method. On 31 measured rates of molecules in water, ωB97M-V's barriers are 13 kJ/mol (17%) off on average, which is over a hundredfold in rate. It orders 49 of 53 clearly different pairs of molecules' rates rightly, but its differences are about as far off as the measured ones are large. Against 19 etch rates of Si, Ge and their compounds, each taken as one site's barrier, it's 27 kJ/mol (30%) off, and orders only 16 of 21 clear pairs rightly, so it doesn't predict selectivities. Its 22 activation energies are 30 kJ/mol (51%) too low on average. No molecule tested an oxidation, fluoride's attack on Si, or any bond of Si or Ge but Si–O, and nothing tested HfO₂, ZrO₂, a low-k film or any III–V compound but AlN. In our own tests, three new searches in place of the one, with an earlier and less thorough way of following them up, moved 102 barriers by 4 kJ/mol (6%) on average, 13 of them by over 10, and by at most 26. Converging and vibrating the structures again in a triple-zeta basis on every atom moved 21 smaller cases' barriers by 1.2 kJ/mol (1.4%) on average, and by at most 4. The forces leave out the grid's response. Adding it, on a finer grid, moved 34 structures' free energies by 0.3 kJ/mol on average (0.4% of a typical barrier), and by at most 3.", "separate_reactants": {"about": "The zero of every level is the cluster alone at 1 mol/L, and the etchant together with its waters at 1 mol/L, each in the continuum.", "cluster": {"centre": "Ge2", "centre's_charge": 1.8, "centre's_neighbours": [{"atoms": "Ge2–O5", "group": "OH, which leaves", "length_ang": 1.774, "bond_order": 0.78, "charge": -0.87, "hydrogen_bonds_accepted": 0}, {"atoms": "Ge2–O1", "group": "OH", "length_ang": 1.774, "bond_order": 0.78, "charge": -0.87, "hydrogen_bonds_accepted": 0, "angle_from_the_leaving_atom": 101}, {"atoms": "Ge2–O3", "group": "OH", "length_ang": 1.774, "bond_order": 0.78, "charge": -0.87, "hydrogen_bonds_accepted": 0, "angle_from_the_leaving_atom": 114}, {"atoms": "Ge2–O4", "group": "OH", "length_ang": 1.774, "bond_order": 0.78, "charge": -0.87, "hydrogen_bonds_accepted": 0, "angle_from_the_leaving_atom": 114}], "highest_filled_eV": -11.52, "lowest_empty_eV": 0.446}, "etchant_with_its_waters": {"molecules": "HF + 3 H₂O", "highest_filled_eV": -11.694}}, "mechanism": "associative: the centre takes a new group, and the bond breaks afterwards", "lowest_path_found": [{"point": "the reactants' complex", "molecules": "GeH₄O₄ + HF + 3 H₂O", "free_energy_at_25_C_kJ_per_mol": {"ωB97M-V": 17.4, "PBE0-D3(BJ)": 11.3, "r²SCAN-D4": 10.7, "LC-ωPBE-D3(BJ)": 16.8, "CCSD(T)": 20.4, "ωB97M-V in C-PCM": 16.0}, "energy_without_thermal_terms_by_ωB97M-V_kJ_per_mol": -33.6, "centre": "Ge2", "centre's_charge": 1.79, "centre's_neighbours": [{"atoms": "Ge2–O5", "group": "OH, which leaves", "length_ang": 1.763, "bond_order": 0.81, "charge": -0.89, "hydrogen_bonds_accepted": 0}, {"atoms": "Ge2–O1", "group": "OH", "length_ang": 1.775, "bond_order": 0.78, "charge": -0.87, "hydrogen_bonds_accepted": 0, "angle_from_the_leaving_atom": 103}, {"atoms": "Ge2–O3", "group": "OH", "length_ang": 1.764, "bond_order": 0.8, "charge": -0.89, "hydrogen_bonds_accepted": 0, "angle_from_the_leaving_atom": 116}, {"atoms": "Ge2–O4", "group": "OH", "length_ang": 1.793, "bond_order": 0.72, "charge": -0.84, "hydrogen_bonds_accepted": 1, "angle_from_the_leaving_atom": 113}]}, {"point": "saddle 1", "what": "Between the two ends of its descents, Ge2–F6 forms, H14 moves from F6 to O8 and H18 moves from O8 to O7.", "unstable_mode_per_cm": "142i", "that_mode_mostly_changes": ["Ge2–F6", "F6–H14"], "free_energy_at_25_C_kJ_per_mol": {"ωB97M-V": 38.7, "PBE0-D3(BJ)": 38.9, "r²SCAN-D4": 28.3, "LC-ωPBE-D3(BJ)": 42.2, "CCSD(T)": 52.3, "ωB97M-V in C-PCM": 40.6}, "energy_without_thermal_terms_by_ωB97M-V_kJ_per_mol": -21.6, "centre": "Ge2", "centre's_charge": 1.76, "centre's_neighbours": [{"atoms": "Ge2–O5", "group": "OH, which leaves", "length_ang": 1.788, "bond_order": 0.73, "charge": -0.84, "hydrogen_bonds_accepted": 1}, {"atoms": "Ge2–O1", "group": "OH", "length_ang": 1.791, "bond_order": 0.74, "charge": -0.89, "hydrogen_bonds_accepted": 0, "angle_from_the_leaving_atom": 96}, {"atoms": "Ge2–O3", "group": "OH", "length_ang": 1.781, "bond_order": 0.77, "charge": -0.87, "hydrogen_bonds_accepted": 0, "angle_from_the_leaving_atom": 117}, {"atoms": "Ge2–O4", "group": "OH", "length_ang": 1.794, "bond_order": 0.73, "charge": -0.85, "hydrogen_bonds_accepted": 1, "angle_from_the_leaving_atom": 118}, {"atoms": "Ge2–F6", "group": "F", "length_ang": 2.385, "bond_order": 0.16, "charge": -0.63, "hydrogen_bonds_accepted": 1, "angle_from_the_leaving_atom": 79}], "other_changing_bonds": [{"atoms": "F6–H14", "length_ang": 1.251, "bond_order": 0.32}, {"atoms": "O7–H18", "length_ang": 1.507, "bond_order": 0.21}, {"atoms": "O8–H14", "length_ang": 1.118, "bond_order": 0.51}, {"atoms": "O8–H18", "length_ang": 1.041, "bond_order": 0.63}]}, {"point": "intermediate 1", "what": "an adduct", "molecules": "GeH₄O₄F⁻ + H₃O⁺ + 2 H₂O", "free_energy_at_25_C_kJ_per_mol": {"ωB97M-V": 19.9, "PBE0-D3(BJ)": 18.7, "r²SCAN-D4": 6.9, "LC-ωPBE-D3(BJ)": 23.2, "CCSD(T)": 37.6, "ωB97M-V in C-PCM": 15.7}, "energy_without_thermal_terms_by_ωB97M-V_kJ_per_mol": -48.9, "centre": "Ge2", "centre's_charge": 1.77, "centre's_neighbours": [{"atoms": "Ge2–O5", "group": "OH, which leaves", "length_ang": 1.885, "bond_order": 0.56, "charge": -0.83, "hydrogen_bonds_accepted": 1}, {"atoms": "Ge2–O1", "group": "OH", "length_ang": 1.802, "bond_order": 0.73, "charge": -0.89, "hydrogen_bonds_accepted": 0, "angle_from_the_leaving_atom": 91}, {"atoms": "Ge2–O3", "group": "OH", "length_ang": 1.812, "bond_order": 0.69, "charge": -0.85, "hydrogen_bonds_accepted": 1, "angle_from_the_leaving_atom": 88}, {"atoms": "Ge2–O4", "group": "OH", "length_ang": 1.816, "bond_order": 0.68, "charge": -0.85, "hydrogen_bonds_accepted": 1, "angle_from_the_leaving_atom": 92}, {"atoms": "Ge2–F6", "group": "F", "length_ang": 1.884, "bond_order": 0.47, "charge": -0.66, "hydrogen_bonds_accepted": 0, "angle_from_the_leaving_atom": 177}]}, {"point": "saddle 2", "what": "Between the two ends of its descents, H19 moves from O9 to O5.", "unstable_mode_per_cm": "512i", "that_mode_mostly_changes": ["O5–H19", "O9–H19"], "free_energy_at_25_C_kJ_per_mol": {"ωB97M-V": 12.4, "PBE0-D3(BJ)": 11.1, "r²SCAN-D4": -0.9, "LC-ωPBE-D3(BJ)": 15.1, "CCSD(T)": 29.9, "ωB97M-V in C-PCM": 6.7}, "energy_without_thermal_terms_by_ωB97M-V_kJ_per_mol": -49.5, "note": "By ωB97M-V, with the thermal terms, it lies under a neighbouring minimum, and so is no barrier from that side.", "centre": "Ge2", "centre's_charge": 1.78, "centre's_neighbours": [{"atoms": "Ge2–O5", "group": "OH, which leaves", "length_ang": 1.917, "bond_order": 0.5, "charge": -0.78, "hydrogen_bonds_accepted": 1}, {"atoms": "Ge2–O1", "group": "OH", "length_ang": 1.797, "bond_order": 0.74, "charge": -0.88, "hydrogen_bonds_accepted": 0, "angle_from_the_leaving_atom": 89}, {"atoms": "Ge2–O3", "group": "OH", "length_ang": 1.806, "bond_order": 0.7, "charge": -0.84, "hydrogen_bonds_accepted": 1, "angle_from_the_leaving_atom": 88}, {"atoms": "Ge2–O4", "group": "OH", "length_ang": 1.81, "bond_order": 0.69, "charge": -0.85, "hydrogen_bonds_accepted": 1, "angle_from_the_leaving_atom": 91}, {"atoms": "Ge2–F6", "group": "F", "length_ang": 1.87, "bond_order": 0.48, "charge": -0.65, "hydrogen_bonds_accepted": 0, "angle_from_the_leaving_atom": 178}], "other_changing_bonds": [{"atoms": "O5–H19", "length_ang": 1.239, "bond_order": 0.39}, {"atoms": "O9–H19", "length_ang": 1.18, "bond_order": 0.45}]}, {"point": "intermediate 2", "what": "an adduct", "molecules": "GeH₅O₄F + 3 H₂O", "free_energy_at_25_C_kJ_per_mol": {"ωB97M-V": 1.1, "PBE0-D3(BJ)": 6.6, "r²SCAN-D4": -3.0, "LC-ωPBE-D3(BJ)": 6.2, "CCSD(T)": 14.3, "ωB97M-V in C-PCM": -3.7}, "energy_without_thermal_terms_by_ωB97M-V_kJ_per_mol": -59.5, "note": "It's the same molecule as intermediate 3, but for its conformer and any protons away from the centre, with a like group named as the one that leaves. So no saddle need be crossed between them.", "centre": "Ge2", "centre's_charge": 1.78, "centre's_neighbours": [{"atoms": "Ge2–O5", "group": "OH₂, which leaves", "length_ang": 1.972, "bond_order": 0.43, "charge": -0.71, "hydrogen_bonds_accepted": 0}, {"atoms": "Ge2–O1", "group": "OH", "length_ang": 1.791, "bond_order": 0.74, "charge": -0.88, "hydrogen_bonds_accepted": 0, "angle_from_the_leaving_atom": 86}, {"atoms": "Ge2–O3", "group": "OH", "length_ang": 1.791, "bond_order": 0.74, "charge": -0.88, "hydrogen_bonds_accepted": 0, "angle_from_the_leaving_atom": 86}, {"atoms": "Ge2–O4", "group": "OH", "length_ang": 1.805, "bond_order": 0.7, "charge": -0.85, "hydrogen_bonds_accepted": 1, "angle_from_the_leaving_atom": 89}, {"atoms": "Ge2–F6", "group": "F", "length_ang": 1.853, "bond_order": 0.5, "charge": -0.64, "hydrogen_bonds_accepted": 0, "angle_from_the_leaving_atom": 178}]}, {"point": "saddle 3", "what": "Between the two ends of its descents, Ge2–O5 breaks.", "unstable_mode_per_cm": "78i", "that_mode_mostly_changes": ["Ge2–O5"], "free_energy_at_25_C_kJ_per_mol": {"ωB97M-V": 17.1, "PBE0-D3(BJ)": 22.2, "r²SCAN-D4": 16.7, "LC-ωPBE-D3(BJ)": 25.7, "CCSD(T)": 21.6, "ωB97M-V in C-PCM": 11.1}, "energy_without_thermal_terms_by_ωB97M-V_kJ_per_mol": -46.0, "centre": "Ge2", "centre's_charge": 1.82, "centre's_neighbours": [{"atoms": "Ge2–O5", "group": "OH₂, which leaves", "length_ang": 2.853, "bond_order": 0.07, "charge": -0.8, "hydrogen_bonds_accepted": 0}, {"atoms": "Ge2–O1", "group": "OH", "length_ang": 1.77, "bond_order": 0.79, "charge": -0.87, "hydrogen_bonds_accepted": 0, "angle_from_the_leaving_atom": 71}, {"atoms": "Ge2–O3", "group": "OH", "length_ang": 1.758, "bond_order": 0.82, "charge": -0.88, "hydrogen_bonds_accepted": 0, "angle_from_the_leaving_atom": 83}, {"atoms": "Ge2–O4", "group": "OH", "length_ang": 1.769, "bond_order": 0.78, "charge": -0.85, "hydrogen_bonds_accepted": 1, "angle_from_the_leaving_atom": 82}, {"atoms": "Ge2–F6", "group": "F", "length_ang": 1.768, "bond_order": 0.61, "charge": -0.59, "hydrogen_bonds_accepted": 0, "angle_from_the_leaving_atom": 171}]}, {"point": "the products' complex", "molecules": "GeH₃O₃F + 4 H₂O", "free_energy_at_25_C_kJ_per_mol": {"ωB97M-V": 8.4, "PBE0-D3(BJ)": 6.9, "r²SCAN-D4": 6.1, "LC-ωPBE-D3(BJ)": 12.2, "CCSD(T)": 8.5, "ωB97M-V in C-PCM": 5.3}, "energy_without_thermal_terms_by_ωB97M-V_kJ_per_mol": -46.1, "centre": "Ge2", "centre's_charge": 1.83, "centre's_neighbours": [{"atoms": "Ge2–O5", "group": "OH₂, which leaves", "length_ang": 3.691, "bond_order": 0, "charge": -0.78, "hydrogen_bonds_accepted": 1}, {"atoms": "Ge2–O1", "group": "OH", "length_ang": 1.755, "bond_order": 0.83, "charge": -0.88, "hydrogen_bonds_accepted": 0}, {"atoms": "Ge2–O3", "group": "OH", "length_ang": 1.747, "bond_order": 0.85, "charge": -0.88, "hydrogen_bonds_accepted": 0}, {"atoms": "Ge2–O4", "group": "OH", "length_ang": 1.765, "bond_order": 0.78, "charge": -0.86, "hydrogen_bonds_accepted": 1}, {"atoms": "Ge2–F6", "group": "F", "length_ang": 1.777, "bond_order": 0.59, "charge": -0.59, "hydrogen_bonds_accepted": 0}]}], "barrier": {"at_25_C_kJ_per_mol": {"ωB97M-V": 38.7, "PBE0-D3(BJ)": 38.9, "r²SCAN-D4": 28.3, "LC-ωPBE-D3(BJ)": 42.2, "CCSD(T)": 52.3, "ωB97M-V in C-PCM": 40.6}, "range_over_the_methods_kJ_per_mol": 24.0, "that_range_as_percent_of_ωB97M-V's_barrier": 62, "by_ωB97M-V_it_runs": "from the separate reactants to saddle 1", "its_parts_by_ωB97M-V_kJ_per_mol": {"energy_in_a_vacuum": -33.5, "the_continuum": 11.8, "zero_point_energy": 7.3, "thermal_enthalpy": -2.8, "minus_T_times_entropy": 55.8}, "the_same_rise_by_the_structures'_B3LYP-D4_kJ_per_mol": 37.6}, "rates": [{"celsius": 25, "barrier_by_ωB97M-V_kJ_per_mol": 38.7, "log10_of_the_rate_per_second_with_1_mol_per_L_of_etchant": {"ωB97M-V": 6.0, "PBE0-D3(BJ)": 6.0, "r²SCAN-D4": 7.8, "LC-ωPBE-D3(BJ)": 5.4, "CCSD(T)": 3.6, "ωB97M-V in C-PCM": 5.7}, "log10_of_the_dilute_rate_constant_from_the_separate_reactants_by_ωB97M-V_L_per_mol_s": 6.0}, {"celsius": 80, "barrier_by_ωB97M-V_kJ_per_mol": 49.4, "log10_of_the_rate_per_second_with_1_mol_per_L_of_etchant": {"ωB97M-V": 5.6, "PBE0-D3(BJ)": 5.5, "r²SCAN-D4": 7.1, "LC-ωPBE-D3(BJ)": 5.0, "CCSD(T)": 3.5, "ωB97M-V in C-PCM": 5.3}}], "other_minima": [{"point": "intermediate 3", "what": "an adduct", "molecules": "GeH₅O₄F + 3 H₂O", "free_energy_at_25_C_kJ_per_mol": {"ωB97M-V": 0.6, "PBE0-D3(BJ)": 6.2, "r²SCAN-D4": -3.4, "LC-ωPBE-D3(BJ)": 5.8, "CCSD(T)": 13.9, "ωB97M-V in C-PCM": -4.2}, "energy_without_thermal_terms_by_ωB97M-V_kJ_per_mol": -59.5, "note": "It's the same molecule as intermediate 2, but for its conformer and any protons away from the centre, with a like group named as the one that leaves. So no saddle need be crossed between them.", "centre": "Ge2", "centre's_charge": 1.78, "centre's_neighbours": [{"atoms": "Ge2–O5", "group": "OH, which leaves", "length_ang": 1.791, "bond_order": 0.74, "charge": -0.88, "hydrogen_bonds_accepted": 0}, {"atoms": "Ge2–O1", "group": "OH", "length_ang": 1.805, "bond_order": 0.7, "charge": -0.85, "hydrogen_bonds_accepted": 1, "angle_from_the_leaving_atom": 118}, {"atoms": "Ge2–O3", "group": "OH", "length_ang": 1.791, "bond_order": 0.74, "charge": -0.88, "hydrogen_bonds_accepted": 0, "angle_from_the_leaving_atom": 122}, {"atoms": "Ge2–O4", "group": "OH₂", "length_ang": 1.972, "bond_order": 0.43, "charge": -0.71, "hydrogen_bonds_accepted": 0, "angle_from_the_leaving_atom": 86}, {"atoms": "Ge2–F6", "group": "F", "length_ang": 1.853, "bond_order": 0.5, "charge": -0.64, "hydrogen_bonds_accepted": 0, "angle_from_the_leaving_atom": 93}]}], "net_reaction": {"about": "That bond's reaction with the neutral reagent, between separate molecules in the continuum with no explicit water, each at 1 mol/L but for water, which is pure. Against eight measured equilibria, ωB97M-V's net reactions are 28 kJ/mol (109%) too favourable for the four in which HF replaces a borate's OH, and 6 (47%) off on average for the rest. Against the NBS tables (Wagman et al., J. Phys. Chem. Ref. Data 11, Suppl. 2, 1982), ωB97M-V in SMD hydrates a lone HF 14 kJ/mol (43%) too weakly, and a water 4 kJ/mol (16%) too strongly, which by itself makes the side with HF too high.", "smiles": "F + [OH][Ge]([OH])([OH])[OH] >> O + [OH][Ge]([OH])([OH])[F]", "free_energy_at_25_C_kJ_per_mol": {"ωB97M-V": -21.9, "PBE0-D3(BJ)": -20.6, "r²SCAN-D4": -23.5, "LC-ωPBE-D3(BJ)": -21.7, "CCSD(T)": -18.6, "ωB97M-V in C-PCM": -19.1}, "energy_without_thermal_terms_by_ωB97M-V_kJ_per_mol": -28.1}, "other_saddles_or_held_points": {"about": "These are the structures' own B3LYP-D4 energies, with no thermal terms, above the reactants' complex. None is on the paths above.", "list": [{"between": ["intermediate 3", "intermediate 1"], "is_a_saddle": true, "energy_kJ_per_mol": -7.5, "changing_bonds_ang": ["O–H 1.24", "O–H 1.18"]}, {"between": ["the reactants' complex", "intermediate 2"], "is_a_saddle": true, "energy_kJ_per_mol": 37.8, "changing_bonds_ang": ["Ge–F 2.23", "O–H 1.54", "F–H 1.31", "O–H 1.08", "O–H 1.03"]}, {"between": ["the reactants' complex", "intermediate 3"], "is_a_saddle": true, "energy_kJ_per_mol": 39.8, "changing_bonds_ang": ["Ge–F 2.34", "F–H 1.22", "O–H 1.14"]}]}, "starts_in_the_search": 9219, "series": ["Ge(OH)₃ bound to a bridge or a halogen, in which what changes is the group that leaves", "Ge(OH)₃–OH with each etchant"], "structures_ang": {"the separate cluster": ["O -1.188 -0.665 1.137", "Ge -0.001 0.001 0.000", "O -0.141 1.752 -0.248", "O -0.185 -0.582 -1.666", "O 1.512 -0.502 0.778", "H -2.104 -0.480 0.869", "H -0.057 2.251 0.581", "H -0.133 -1.550 -1.727", "H 2.297 -0.224 0.277"], "the reactants' complex": ["O -2.294 1.011 -2.636", "Ge -1.112 0.581 -1.384", "O -1.649 -0.877 -0.549", "O 0.469 0.147 -2.108", "O -1.038 2.048 -0.408", "F 1.073 2.200 1.221", "O 2.326 -1.114 -0.524", "O -0.993 -1.090 2.110", "O 1.509 -0.056 1.781", "H -2.486 0.277 -3.241", "H -1.401 -0.915 0.408", "H 0.850 0.863 -2.644", "H -0.247 2.092 0.185", "H 1.839 -0.505 0.949", "H 2.192 -2.071 -0.599", "H 1.672 -0.710 -1.144", "H -1.050 -2.006 2.427", "H -1.571 -0.581 2.701", "H 1.285 1.173 1.485", "H 0.627 -0.466 1.969"], "saddle 1": ["O -2.289 0.124 1.791", "Ge -0.633 0.638 1.343", "O -0.247 1.899 2.540", "O 0.276 -0.898 1.521", "O -1.056 1.189 -0.305", "F 1.504 1.351 0.560", "O 0.629 -1.935 -1.085", "O 2.262 0.008 -1.238", "O -1.620 -0.803 -2.151", "H -2.313 -0.345 2.639", "H 0.637 2.259 2.355", "H 1.228 -0.717 1.593", "H -0.292 1.630 -0.713", "H 1.923 0.670 -0.402", "H -0.199 -1.641 -1.545", "H 0.425 -1.792 -0.134", "H 2.154 0.487 -2.078", "H 1.611 -0.804 -1.255", "H -1.547 -0.070 -1.496", "H -2.453 -1.250 -1.939"], "intermediate 1": ["O -3.112 -0.785 0.556", "Ge -1.429 -0.696 -0.081", "O -1.000 0.353 -1.496", "O -0.141 -1.720 0.687", "O -1.048 0.762 1.051", "F -1.803 -2.102 -1.278", "O 2.326 -0.734 1.243", "O 1.087 2.089 -1.572", "O 1.286 1.613 0.958", "H -3.584 -1.516 0.128", "H -1.111 -0.154 -2.316", "H -0.131 -2.598 0.273", "H -1.335 0.597 1.962", "H 0.334 1.447 -1.647", "H 2.947 -0.993 0.544", "H 1.469 -1.182 1.016", "H 1.349 1.864 -0.028", "H 1.796 1.723 -2.125", "H 0.276 1.280 1.054", "H 1.824 0.753 1.070"], "saddle 2": ["O -3.082 -0.746 0.578", "Ge -1.422 -0.722 -0.110", "O -0.994 0.339 -1.508", "O -0.132 -1.730 0.660", "O -1.004 0.756 1.037", "F -1.840 -2.117 -1.282", "O 2.346 -0.763 1.282", "O 1.082 2.115 -1.610", "O 1.254 1.619 0.975", "H -3.593 -1.466 0.175", "H -1.116 -0.151 -2.336", "H -0.118 -2.613 0.255", "H -1.281 0.607 1.955", "H 0.340 1.462 -1.669", "H 2.977 -1.024 0.594", "H 1.491 -1.195 1.031", "H 1.342 1.879 0.008", "H 1.790 1.752 -2.163", "H 0.149 1.210 1.037", "H 1.809 0.789 1.090"], "intermediate 2": ["O -2.652 -0.576 0.340", "Ge -1.208 -0.385 -0.702", "O -1.039 0.980 -1.848", "O 0.222 -1.444 -0.395", "O -0.544 0.863 0.674", "F -1.872 -1.530 -1.998", "O -0.219 -0.215 3.059", "O 2.699 -0.309 -0.815", "O 1.718 2.032 0.128", "H -3.264 -1.215 -0.060", "H -1.297 0.696 -2.740", "H 0.150 -2.255 -0.924", "H -0.432 0.451 1.585", "H 1.829 -0.766 -0.712", "H -1.011 -0.119 3.612", "H -0.093 -1.174 2.975", "H 1.625 2.692 -0.576", "H 2.887 -0.335 -1.765", "H 0.320 1.347 0.451", "H 2.182 1.260 -0.290"], "saddle 3": ["O -0.328 -1.360 2.557", "Ge -1.183 -0.326 1.404", "O -2.081 -1.119 0.116", "O -0.378 1.177 0.935", "O 1.065 -1.497 0.096", "F -2.506 0.245 2.429", "O -0.551 -0.948 -2.127", "O -0.512 1.748 -1.799", "O 2.327 0.930 0.833", "H 0.388 -1.806 2.067", "H -1.587 -1.129 -0.745", "H 0.613 1.120 0.975", "H 1.668 -0.735 0.201", "H -0.793 -1.293 -3.000", "H 0.678 -1.402 -0.799", "H 2.839 0.947 1.657", "H -0.541 1.639 -0.821", "H -0.554 0.041 -2.196", "H -1.334 2.209 -2.026", "H 2.770 1.559 0.242"], "the products' complex": ["O -2.019 0.487 -1.222", "Ge -1.027 0.366 0.221", "O -2.058 -0.194 1.515", "O 0.442 -0.601 0.075", "O -0.669 -0.654 3.750", "F -0.481 2.010 0.619", "O 1.710 -1.086 2.474", "O -0.508 0.994 -3.442", "O 1.772 0.125 -2.113", "H -1.491 0.683 -2.038", "H -1.558 -0.348 2.370", "H 0.987 -0.357 -0.732", "H 0.237 -0.818 3.382", "H -0.506 1.923 -3.723", "H 1.991 -2.014 2.502", "H 1.341 -0.956 1.568", "H -0.774 0.492 -4.230", "H -0.582 0.142 4.297", "H 2.169 -0.620 -2.591", "H 1.025 0.427 -2.681"], "intermediate 3": ["O 0.295 1.054 1.039", "Ge -0.754 -0.399 1.251", "O 0.011 -2.013 1.386", "O -0.703 -0.688 -0.699", "O -2.524 -0.202 1.056", "F -0.831 -0.166 3.088", "O -1.577 1.360 -2.111", "O 2.727 0.730 -0.205", "O 1.642 -1.266 -1.677", "H 0.439 1.485 1.898", "H 0.165 -2.229 2.320", "H 0.201 -0.949 -1.079", "H -2.929 0.011 1.912", "H -2.517 1.268 -2.337", "H -1.531 2.172 -1.581", "H -1.045 0.089 -1.238", "H 1.869 0.913 0.249", "H 2.916 1.528 -0.723", "H 1.976 -2.120 -1.361", "H 2.168 -0.579 -1.190"]}, "run_times": ["search by a learned potential (OrbMol-v2) plus a model of solvation, 2 runs (11 to 20 atoms): 238 to 816 s each on 16 vCPUs (AMD EPYC).", "convergence of saddles, with the descents to their ends, by B3LYP-D4 in C-PCM water, in PySCF, 6 runs (20 atoms): 310 to 564 s each on 8 vCPUs (AMD EPYC, Intel Xeon).", "relaxation of the lowest candidates by B3LYP-D4 in C-PCM water, in PySCF, 8 runs (20 atoms): 24 to 283 s each on 8 vCPUs (AMD EPYC, Intel Xeon).", "vibrations by B3LYP-D4 in C-PCM water, in PySCF, 9 runs (20 atoms): 338 to 454 s each on 16 vCPUs (AMD EPYC, Intel Xeon).", "def2-TZVPD single points in PySCF, in four functionals in SMD water, and in ωB97M-V also in C-PCM and a vacuum, 17 runs (2 to 20 atoms): 11 to 630 s each on 4 vCPUs (AMD EPYC).", "search by a learned potential (OrbMol-v2) plus a model of solvation, 4 runs (2 to 9 atoms): 10 to 198 s each on 4 vCPUs (AMD EPYC, Intel Xeon).", "relaxation of the lowest candidates by B3LYP-D4 in C-PCM water, in PySCF, 5 runs (2 to 11 atoms): 12 to 117 s each on 4 vCPUs (AMD EPYC, Intel Xeon).", "vibrations by B3LYP-D4 in C-PCM water, in PySCF, 5 runs (2 to 11 atoms): 7 to 126 s each on 4 vCPUs (AMD EPYC)."]}